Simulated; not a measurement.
{"formula": "Lu5Ge3", "space_group": "P6_3/mcm", "property": "relaxed structure and formation energy", "method": {"name": "r²SCAN", "program": "dft", "known_error": "On alloys and other crystals with few anions or none in our tests, it missed measured formation enthalpies by 0.05 eV per atom and volumes by 1.5% on average. Its competing phases and elements may have used any of our builds. Put on one zero, their energies agreed within 0.13 meV per atom in nine of ten, but about one magnetic run in fifty ended in another state."}, "notes": ["A learned potential took the relaxation's first steps, and DFT finished it. No distortion of lower symmetry was looked for, except any that an order of spins or orbitals brings, so the crystal may be unstable against one.", "The hull is built from a list of measured and predicted phases of these elements, in the same method. Most of those were relaxed by a learned potential and then loosely by DFT, which in a few left the potential's cell as it was.", "The states at the Fermi level are averaged over about 0.1 eV.", "A label such as Lu1 counts that element's sites, in the structure's order.", "The formation energy is relative to hcp Lu (ferromagnetic in r²SCAN, unlike the real metal; the moments lower that metal by about 25 meV per Lu atom) and diamond Ge.", "Our list of phases has no other structure of this formula, so none was compared."], "structure": {"cell": {"a": 8.242, "c": 6.189}, "sites": [["Lu", "4d", "1/3", "2/3", 0], ["Lu", "6g", 0.2412, 0, 0.25], ["Ge", "6g", 0.6065, 0, 0.25]], "relaxed_in": "r²SCAN", "before_relaxation": {"source": "a calculated one from the Materials Project", "space_group": "P6_3/mcm", "cell": {"a": 8.233, "c": 6.204}, "sites": [["Lu", "4d", "1/3", "2/3", 0], ["Lu", "6g", 0.2412, 0, 0.25], ["Ge", "6g", 0.6064, 0, 0.25]]}}, "values": {"formation_energy_eV_per_atom": -0.871, "energy_above_hull_meV_per_atom": 0, "cohesive_energy_eV_per_atom": 5.03, "band_gap_eV": 0.0, "states_at_fermi_level_per_eV_per_atom": 0.43, "unenhanced_sommerfeld_coefficient_mJ_per_K2_per_mol_of_atoms": 1.02, "density_g_per_cm3": 9.97, "volume_Å3_per_atom": 22.76, "magnetic_order": "none", "dimensions_of_bonding": 3, "is_polar": false, "nearest_neighbours_Å": {"Lu–Ge": 2.83}, "neighbours": {"Lu1": "6 Ge at 2.97 Å and 8 Lu (2 at 3.09 and 6 at 3.55 Å)", "Lu2": "5 Ge (2 at 2.83, 1 at 3.01 and 2 at 3.34 Å) and 10 Lu (2 at 3.44, 4 at 3.55 and 4 at 3.68 Å)", "Ge": "9 Lu at 2.83 to 3.34 Å"}, "shortest_distances_of_other_pairs_Å": {"Ge–Ge": 3.56}, "lowest_mixture_of_other_formulas": [{"formula": "Lu4Ge3", "space_group": "I-43d", "share_of_atoms": 0.875, "formation_energy_eV_per_atom": -0.921, "structure_is_by_analogy": true}, {"formula": "Lu", "share_of_atoms": 0.125}], "energy_above_that_mixture_meV_per_atom": -65}, "measured": ["The measured enthalpy of formation is −0.965 ± 0.023 eV per atom, at 298 K, taken here to be of the form with space group P6_3/mcm (quoted by a paper on the web site new-compnano.kpi.ua).", "A measured enthalpy of formation is usually for about 298 K, and from the elements in their standard states. It includes zero-point motion and the heat that the compound and its elements take up from 0 K, which a calculated formation energy leaves out.", "Measured: formation enthalpy -745 kJ/mol (give or take 0.023, at 298 K)."], "notes_on_the_results": {"notes": ["The relaxed crystal is itself among the listed phases, one from the Materials Project, and the Materials Project or the COD lists a sample in its space group.", "No lower state came from starting with parallel or opposed spins."]}, "run_times": {"relaxation_and_ground_state": ["r²SCAN single point, 11 runs: from 28 s (16 atoms, 288 k-points) to 1.8 min (32 atoms, 75 k-points, spin-polarised, light settings) on 4 vCPUs, summing to 10 min.", "r²SCAN relaxation (16 atoms, 150 k-points, 4 steps): 32 s on 4 vCPUs (Intel Xeon 6975P-C).", "r²SCAN single point with band energies (16 atoms, 175 k-points, bands at 78 k-points): 56 s on 4 vCPUs (AMD EPYC).", "Together these used 48 vCPU-minutes."]}}